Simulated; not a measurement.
{"formula": "Cs2TeO3", "space_group": "P321", "property": "Seebeck coefficient against doping and temperature", "of": {"carriers": "electrons"}, "method": {"name": "Boltzmann equation at a constant relaxation time, on HSE06's bands with spin–orbit coupling, as our own script fitted them to its levels and r²SCAN's", "program": "The DFT code and BoltzTraP2 26.3.1", "known_error": "In our only tests with gaps over 1 eV in r²SCAN, on three oxides and TiCoSb, whose gaps reach 2.2 eV, it fell short of all 14 measured coefficients, typically by a third."}, "notes": ["BoltzTraP2 interpolated the bands from 96 k-points that symmetry leaves distinct, and misses further points near the edges by about 1 meV.", "Each mass is that of one parabolic band with as many electrons and the same conductivity or Seebeck coefficient.", "The values without an axis are for grains of all orientations side by side.", "While one sign of carrier conducts, the coefficient depends on how the relaxation time changes with energy, and not on its length. The second set of values has scattering in proportion to the density of states, which in doped crystals missed measurements by more, nearly always falling short, and sometimes had the wrong sign.", "The highest power factor is sought among the dopings of 10¹⁷ to 10²¹ per cm³ that give the coefficient the carriers' own sign, and leave the Fermi level within 0.5 eV of the gap.", "Doping only moves the Fermi level in the static crystal's bands, which is crude at 10²¹ per cm³. Phonon drag and polarons are left out, and whether the crystal can be so doped or so heated isn't calculated.", "The remaining notes are on the crystal's structure and ground state.", "The gap in r²SCAN+rVV10 is typically 20 to 30% too narrow, by our tests."], "values": {"net_doping_per_cm3": [1e+18, 1e+19, 1e+20, 1e+21], "seebeck_coefficient_microvolt_per_K": {"300 K": [-605, -408, -220, -83], "600 K": [-704, -506, -310, -128], "900 K": [-748, -549, -352, -159]}, "seebeck_coefficient_with_scattering_by_density_of_states_microvolt_per_K": {"300 K": [-530, -333, -146, -27], "600 K": [-633, -435, -240, -75], "900 K": [-697, -499, -303, -126]}, "seebeck_coefficient_by_axis_microvolt_per_K": {"a": {"300 K": [-610, -412, -225, -85], "600 K": [-706, -508, -312, -128], "900 K": [-747, -549, -351, -157]}, "c": {"300 K": [-559, -361, -168, -44], "600 K": [-673, -475, -282, -143], "900 K": [-750, -552, -357, -184]}}, "conductivity_over_relaxation_time_1e18_per_ohm_m_s": {"300 K": [0.019, 0.19, 1.8, 13], "600 K": [0.013, 0.13, 1.3, 10], "900 K": [0.0099, 0.099, 0.97, 8.3]}, "conductivity_over_relaxation_time_by_axis_1e18_per_ohm_m_s": {"a": {"300 K": [0.026, 0.26, 2.5, 19], "600 K": [0.019, 0.19, 1.8, 15], "900 K": [0.014, 0.14, 1.4, 12]}, "c": {"300 K": [0.0054, 0.054, 0.46, 1.4], "600 K": [0.0026, 0.026, 0.24, 1.6], "900 K": [0.0018, 0.018, 0.18, 1.5]}}, "fermi_level_above_the_conduction_band_bottom_eV": {"300 K": [-0.12, -0.06, 0.01, 0.11], "600 K": [-0.31, -0.19, -0.06, 0.08], "900 K": [-0.52, -0.34, -0.16, 0.04]}, "conductivity_mass_in_electron_masses": {"300 K": [1.5, 1.5, 1.6, 2.2], "600 K": [2.1, 2.1, 2.2, 2.7], "900 K": [2.8, 2.8, 2.9, 3.4]}, "seebeck_mass_in_electron_masses": {"300 K": [2.4, 2.4, 2.5, 2.9], "600 K": [2.6, 2.6, 2.6, 2.5], "900 K": [2.4, 2.4, 2.4, 2.2]}, "highest_power_factor_over_relaxation_time_1e10_W_per_m_K2_s": {"300 K": 10, "600 K": 19, "900 K": 22}, "doping_at_that_power_factor_per_cm3": {"300 K": 4e+20, "600 K": 5e+20, "900 K": 7e+20}, "seebeck_coefficient_at_that_power_factor_microvolt_per_K": {"300 K": -136, "600 K": -175, "900 K": -187}, "gap_of_these_bands_eV": 4.69}, "structure": {"cell": {"a": 6.721, "c": 7.867}, "sites": [["Cs", "1a", 0, 0, 0], ["Cs", "1b", 0, 0, 0.5], ["Cs", "2d", "1/3", "2/3", 0.1342], ["Te", "2d", "1/3", "2/3", 0.6573], ["O", "6g", 0.14, 0.3898, 0.7653]], "relaxed_in": "r²SCAN+rVV10", "starting_structure": "a calculated one from the Materials Project"}, "ground_state": {"method": "r²SCAN+rVV10", "program": "dft", "energy_above_hull_meV_per_atom": 0, "magnetic_order": "none"}, "notes_on_the_results": {"notes": ["The bands are r²SCAN's, corrected by a fit to HSE06's own levels at 36 k-points. Near the edges the fit misses a point that is left out of it by about 2 meV, on average.", "The bands have a gap of 4.69 eV, against a gap of 3.87 eV in r²SCAN with spin–orbit coupling.", "Within 0.3 eV of their bottom, the conduction bands have minima at K (2 valleys), at a point near k = (0, 0, 0.31) (2 valleys, in one spin–orbit branch, 0.16 eV higher), at A (one valley, in one spin–orbit branch, 0.18 eV higher), at Γ (one valley, in one spin–orbit branch, 0.21 eV higher) and further off at other points. Here k is in the reciprocal axes of the conventional cell. Valleys with a barrier of under 15 meV between them count as one. Where the coupling parts the spins, a valley that is named for a point may lie beside it."]}, "run_times": {"this_property": ["r²SCAN single point, 2 runs (12 atoms): 9 s (36 k-points) and 19 s (144 k-points) on 4 vCPUs (AMD EPYC).", "r²SCAN single point with band energies, 4 runs (12 atoms, 36 k-points): from 11 s (bands at 15 k-points) to 20 s (bands at 40 k-points) on 4 vCPUs (AMD EPYC), summing to 64 s.", "r²SCAN+SOC single point with band energies, 3 runs (12 atoms, 36 k-points): from 10 s (bands at 6 k-points) to 55 s (bands at 119 k-points) on 16 vCPUs (AMD EPYC), summing to 82 s.", "Gaussian-process model of a hybrid's correction to the bands, 3 runs: 1 to 2 s each on 4 vCPUs (Intel Xeon), summing to 4 s.", "HSE06+SOC single point with band energies, 2 runs (12 atoms, 18 k-points, light settings): 4.1 min (bands at 12 k-points) and 6.5 min (bands at 18 k-points) on 16 vCPUs (AMD EPYC).", "BoltzTraP2, band interpolation and Boltzmann transport (12 atoms, 22 bands, 96 irreducible k-points): 7 s on 4 vCPUs (Intel Xeon).", "BoltzTraP2, band interpolation and search for valleys (12 atoms, 22 bands, 96 irreducible k-points): 2 s on 4 vCPUs (Intel Xeon).", "Together these used 3.3 vCPU-hours."]}}